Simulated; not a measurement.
{"formula": "Nb2CoPt9", "space_group": "P4/mmm", "property": "magnetocrystalline anisotropy and orbital moments", "method": {"name": "r²SCAN with spin–orbit coupling, in the projected form, by second variation, summed by tetrahedra", "program": "dft", "known_error": "On 20 ferromagnetic metals in our tests, given their measured structures and orders, it had the measured easy direction for 16 and the anisotropy constant within a factor of two for 10, but another order can reverse its sign. r²SCAN has no unique form for spins that can tilt. On 60 random magnets with small cells, in the DFT code but with smearing, older PAW data and coarser k-meshes, the spin–orbit part in its multicollinear form, which we trust less, differed from the projected form's by a median of 21%, and had the other sign for 6. In the projected form, second variation came within 10% of self-consistent runs for 56 of the 58 of those that had both."}, "notes": ["In the calculated order, spins are opposed in half of the Co–Co pairs at 3.96 Å and in all at 5.60 Å. The real crystal's pattern can be another.", "With so heavy an element, second variation can be a third off a self-consistent result.", "The anisotropy is for 0 K, and includes the dipolar energy. We haven't tested the orbital moments against measurements.", "An element's sites are numbered as they come in the structure.", "The remaining notes are on the crystal's structure and ground state.", "r²SCAN puts the magnetic metals Cr, Fe and Co too low in energy beside many of their compounds, so one that has been made can seem unstable, most of all where that element is among its competing phases.", "r²SCAN can give a metal moments that are too large, or that the real one lacks, and can choose the wrong order."], "caution": "The crystal's structure or ground state is in some doubt; see the notes after the results.", "structure": {"cell": {"a": 3.961, "c": 11.716}, "sites": [["Nb", "2g", 0, 0, 0.3236], ["Co", "1a", 0, 0, 0], ["Pt", "1c", 0.5, 0.5, 0], ["Pt", "2e", 0, 0.5, 0.5], ["Pt", "2h", 0.5, 0.5, 0.334], ["Pt", "4i", 0, 0.5, 0.1662]], "relaxed_in": "r²SCAN", "starting_structure": "a calculated one from the Alexandria database"}, "values": {"anisotropy_constant_MJ_per_m3": 0.55, "anisotropy_energy_meV_per_magnetic_atom": 0.63, "easy_axis": "a", "hard_axis": "c", "direction_is_clear_of_the_k_point_error": true, "orbital_moments_μB": {"spins along a": {"Nb": 0.002, "Co": 0.089, "Pt1": 0.018, "Pt4": 0.005}, "spins along b": {"Nb": -0.001, "Co": 0.078, "Pt1": 0.023, "Pt4": 0.005}}}, "ground_state": {"method": "r²SCAN", "program": "dft", "energy_above_hull_meV_per_atom": 16, "magnetic_order": "ferrimagnetic", "kind_of_order_is_decided_in_this_method": false}, "notes_on_the_results": {"notes": ["Spin–orbit coupling is added to the collinear state by second variation. In r²SCAN the spin moments within atomic spheres are Nb 0.03; Co 2.42 and −2.07; Pt1 0.07 μB.", "The easiest direction is a. Spins along b cost 0.63 meV per magnetic atom more, and along c, the hardest, 0.74. The barrier between the first two is K = 0.55 MJ/m³, to within about 0.03 from the k-points and how they are summed. The order has less symmetry than the crystal, and these directions are for one of its domains.", "In meV per magnetic atom, the energy along b less that along a is made of +0.55 from spin–orbit coupling in second variation with smearing, +0.06 from removing the smearing and +0.02 from the dipolar fields between the atoms (without a sample's shape). Half the change in each element's spin–orbit energy is Nb −0.05, Co +0.28, Pt +0.24. That splits what two elements cause together equally between them, and would add up to the first part if second order were exact.", "Orbital moments are means over a site's atoms, projected on orthogonalised (Löwdin) atomic orbitals, in second variation, and positive where parallel to the atom's spin.", "The dipolar part is summed over the spin density of the run without spin–orbit coupling. It leaves out each atom's field on itself, taking an atom to be all the points that lie nearest to it.", "In its projected form, r²SCAN sees the spin density only along the direction that is being tested, so a tilt of the spins away from that direction has no exchange field.", "The finest k-mesh has 1,440 points. The directions' energies are summed on it by tetrahedra, which have no smearing but converge more slowly with the k-mesh. The density, the spin and orbital moments and the elements' shares have a Gaussian smearing of 0.1 eV. The PAW data and the cutoff, of 627 eV, are the defaults of the DFT code.", "The remaining notes are on the crystal's structure and ground state.", "In its magnetic order, a distortion shifts atoms by up to 0.04 Å, which is averaged out in the structure that is given."]}, "run_times": {"this_property": ["r²SCAN single point (24 atoms, 180 k-points, spin-polarised): 77 s on 16 vCPUs (Intel Xeon).", "NumPy and SciPy, dipolar sum over the spin density: 11 s on 16 vCPUs (Intel Xeon).", "r²SCAN single point with force-theorem magnetic anisotropy, continued from the converged state (24 atoms, 180 k-points, 1,440-point k-mesh for the non-self-consistent bands, spin-polarised): 15 min on 16 vCPUs (Intel Xeon).", "Together these used 4.4 vCPU-hours."]}}